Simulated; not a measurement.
{"formula": "HfTi5C5", "space_group": "C2/m", "property": "optical response and colour of a metal", "method": {"name": "r²SCAN", "program": "dft", "known_error": "In our tests on 21 metals, its reflectance near 633 nm missed the measured one by 4 percentage points in the median, but by 19 to 28 in copper, TiN and AuAl₂, and in an earlier test by 38 in VN."}, "notes": ["The spectrum is that of independent particles, without local fields or spin–orbit coupling. The free electrons' damping isn't calculated, but taken as 0.1 eV. The transitions between bands are smeared by 0.1 eV, and their lifetimes, which would smooth peaks and dips, are left out.", "A reflectance is a flat surface's at normal incidence, and the colour is that of its mirror reflection in daylight. They and ε are means over polarisations. The film is free-standing and has that mean ε, and the sunlight is AM1.5G. The sphere is far smaller than the wavelength, and a value for a range is a mean over photon energy.", "The lowest plasmon is taken as the first energy at which ε₁ rises through zero with an ε₂ under 2, or under 5 if that zero is sharp. The strongest peak of energy loss can lie far higher. Over 8 eV ε₁ often grazes zero, so the plasmon can be many eV wide, and another zero could have counted. Its energy hasn't been tested against measurement."], "structure": {"cell": {"a": 9.813, "b": 4.397, "c": 6.217, "beta": 108.45}, "sites": [["Hf", "2a", 0, 0, 0], ["Ti", "2c", 0, 0, 0.5], ["Ti", "4i", 0.3226, 0, 0.6693], ["Ti", "4i", 0.3287, 0, 0.1532], ["C", "2b", 0, 0.5, 0], ["C", "4i", 0.1696, 0, 0.8277], ["C", "4i", 0.1704, 0, 0.3435]], "relaxed_in": "r²SCAN", "starting_structure": "a calculated one from the Alexandria database"}, "values": {"unscreened_plasma_energy_of_free_electrons_eV": 3.1, "least_unscreened_plasma_energy_over_polarisations_eV": 2.71, "polarisation_of_plasmon_and_onset": "in the direction in which the crystal conducts best", "lowest_plasmon_eV": 11.36, "interband_onset_eV": null, "reflectance_percent": {"450 nm": 43, "550 nm": 44, "633 nm": 50, "650 nm": 51}, "permittivity_at_633_nm": {"ε1": 1.1, "ε2": 17}, "interband_ε2": {"0.5 eV": 35, "0.75 eV": 23, "1 eV": 25, "1.25 eV": 23, "1.5 eV": 25, "2 eV": 16, "3 eV": 13, "5 eV": 9.9}, "colour_CIELAB": {"L*": 73, "a*": 3, "b*": 2, "C*": 4}, "sunlight_absorbed_by_an_opaque_piece_percent": 49, "daylight_through_a_10_nm_film_percent": 30, "width_of_hyperbolic_range_eV": 0.0, "absorption_of_a_small_sphere_in_water_um2_per_um3": {"400 to 700 nm": 14, "700 to 1350 nm": 5.1}, "mean_interband_ε2_from_800_to_2500_nm": 25}, "ground_state": {"method": "r²SCAN", "program": "dft", "energy_above_hull_meV_per_atom": 75, "magnetic_order": "none"}, "notes_on_the_results": {"notes": ["The free electrons' plasma energy is 3.10 eV (3.6 at 12° from a, 2.9 along b and 2.7 at 30° from c). The plasmon is given for light polarised in the direction in which the crystal conducts best. That polarisation's ε₁ first rises through zero at 0.89 eV, but with an ε₂ of 25 that is too damped to count as a plasmon. The lowest zero that is sharp, or has little loss, is the plasmon at 11.36 eV.", "For light polarised in the direction in which the crystal conducts best, the ε₂ of the transitions between bands is already over 1 at 0.3 eV, the lowest energy that is looked at, so no onset is given. A clear window, in which it stays under 1 just above the plasmon, is looked for only where the plasmon lies under 5 eV.", "At 633 nm, by axis, ε is −0.98 + 18i at 45° from c, −0.76 + 19i along b and 5.0 + 15i at 27° from a. Depending on the polarisation, the reflectance runs from 44 to 54%, a contrast of 10 points.", "The absorption of a small sphere of it in water has no strong, clear peak between 0.5 and 5 eV, but rises to 47 μm² per μm³ by 5 eV. The sphere's plasmon needs ε₁ near −3.5 and a small ε₂.", "From 5.36 eV to 5.65 eV, ε₁ is negative for one polarisation and positive for another, and that is the widest of several such stretches. But to count as hyperbolic it has to be larger in size than ε₂ in both, and no such range is 0.05 eV wide. Within that stretch it comes nearest at 5.43 eV, where ε is −0.55 + 11i at 48° from c and 0.42 + 9.7i at 29° from a."]}, "run_times": {"this_property": ["r²SCAN single point with independent-particle optics (11 atoms, 480 k-points, 72 empty bands): 12 min on 16 vCPUs (AMD EPYC)."]}}